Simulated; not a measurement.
{"formula": "PrRu4Sb12", "space_group": "Im-3", "property": "core-level shift in X-ray photoemission", "of": {"line": "Ru 3d", "reference": "ruthenium, in space group 194"}, "method": {"name": "r²SCAN without spin–orbit coupling, with a core electron lifted to the Fermi level on one atom in a supercell of 34 atoms, and the valence electrons relaxed (ΔSCF). Our own script subtracts the reference crystal's result", "program": "VASP 6.6.1", "known_error": "In our tests on 43 lines of metals it missed the measured shifts by 0.3 eV on average, and Pd's and Pt's in intermetallics were about 0.6 too high."}, "notes": ["A positive shift is a higher binding energy than the reference's. The initial-state part is from the level's depth in the ground state, and the screening part is positive where the hole is screened less well than in the reference. Satellites, vibrations and surfaces are left out.", "The level's depth is from the crystal's own cell, and the screening part from two runs of the supercell with the same settings, with the hole and without. There the hole's atom is a species of its own, and the others may have softer PAW files.", "The reference was calculated at its measured structure.", "The remaining notes are on the crystal's structure and ground state.", "Pr is calculated as trivalent, with its 4f electrons held in the core, so their moment and levels are left out. Its PAW file is pslibrary's, regenerated with an added f projector that was set by agreement with VASP.", "The ground state's values with spin–orbit coupling are our DFT code's without it, plus the changes that VASP finds in r²SCAN, since our DFT code can't add it with our PAW files that hold 4f electrons in the core."], "structure": {"cell": {"a": 9.334}, "sites": [["Pr", "2a", 0, 0, 0], ["Ru", "8c", 0.25, 0.25, 0.25], ["Sb", "24g", 0, 0.1579, 0.341]], "relaxed_in": "r²SCAN", "starting_structure": "a calculated one from the Open Quantum Materials Database"}, "values": {"binding_energy_from_the_fermi_level_eV": 278.81, "binding_energy_shift_eV": -1.19, "initial_state_part_eV": -1.43, "screening_part_eV": 0.24, "counted_from": "the Fermi level", "reference_counted_from": "the Fermi level"}, "ground_state": {"method": "r²SCAN", "program": "our DFT code", "energy_above_hull_meV_per_atom": 0, "magnetic_order_without_4f_moments": "none"}, "run_times": {"this_property": ["VASP, r²SCAN ground state with its core levels, 2 runs: 35 s (2 atoms, 9,216 k-points) and 5.2 min (17 atoms, 6×6×6 k-mesh) on 16 vCPUs.", "VASP, r²SCAN ΔSCF core-level binding energy from a ground state and a core-hole run, 2 runs: 4.3 min (34 atoms, 32 k-points) and 7.2 min (36 atoms, 4×4×4 k-mesh) on 16 vCPUs (AMD EPYC).", "Together these used 4.6 vCPU-hours.", "Its runs, timed or not, include those on its reference."]}}